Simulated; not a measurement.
{"formula": "MgMoO4", "space_group": "Cmcm", "property": "Seebeck coefficient against doping and temperature", "of": {"carriers": "holes"}, "method": {"name": "Boltzmann equation at a constant relaxation time, on r²SCAN's bands with spin–orbit coupling", "program": "The DFT code and BoltzTraP2 26.3.1", "known_error": "In our only tests with gaps over 1 eV in r²SCAN, on three oxides and TiCoSb, whose gaps reach 2.2 eV, it fell short of all 14 measured coefficients, typically by a third."}, "notes": ["BoltzTraP2 interpolated the bands from 165 k-points that symmetry leaves distinct, and misses further points near the edges by about 2 meV.", "Each mass is that of one parabolic band with as many holes and the same conductivity or Seebeck coefficient.", "The values without an axis are for grains of all orientations side by side.", "While one sign of carrier conducts, the coefficient depends on how the relaxation time changes with energy, and not on its length. The second set of values has scattering in proportion to the density of states, which in doped crystals missed measurements by more, nearly always falling short, and sometimes had the wrong sign.", "Doping only moves the Fermi level in the static crystal's bands, which is crude at 10²¹ per cm³. Phonon drag and polarons are left out, and whether the crystal can be so doped or so heated isn't calculated.", "The remaining notes are on the crystal's structure and ground state.", "In a wide-gap oxide of Ti, V, Nb, Ta, Mo or W, the gap in r²SCAN is typically 0 to 15% below the measured edge of absorption, by our tests."], "caution": "Some of these results are doubtful; see the notes after them.", "values": {"net_doping_per_cm3": [1e+18, 1e+19, 1e+20, 1e+21], "seebeck_coefficient_microvolt_per_K": {"300 K": [566, 370, 185, 65], "600 K": [672, 474, 281, 120], "900 K": [739, 540, 345, 167]}, "seebeck_coefficient_with_scattering_by_density_of_states_microvolt_per_K": {"300 K": [506, 310, 130, 2], "600 K": [597, 399, 205, 39], "900 K": [657, 459, 262, 81]}, "seebeck_coefficient_by_axis_microvolt_per_K": {"a": {"300 K": [571, 374, 190, 71], "600 K": [678, 480, 287, 121], "900 K": [739, 541, 345, 162]}, "b": {"300 K": [551, 354, 166, 8], "600 K": [633, 435, 241, 82], "900 K": [717, 519, 325, 169]}, "c": {"300 K": [562, 365, 180, 66], "600 K": [670, 472, 280, 128], "900 K": [746, 548, 352, 179]}}, "conductivity_over_relaxation_time_1e18_per_ohm_m_s": {"300 K": [0.019, 0.19, 1.9, 15], "600 K": [0.016, 0.16, 1.6, 12], "900 K": [0.012, 0.12, 1.2, 9.6]}, "conductivity_over_relaxation_time_by_axis_1e18_per_ohm_m_s": {"a": {"300 K": [0.037, 0.37, 3.7, 32], "600 K": [0.033, 0.33, 3.2, 27], "900 K": [0.025, 0.25, 2.4, 20]}, "b": {"300 K": [0.0075, 0.075, 0.7, 3.3], "600 K": [0.005, 0.05, 0.47, 2.6], "900 K": [0.0032, 0.032, 0.31, 2.2]}, "c": {"300 K": [0.013, 0.13, 1.2, 9.0], "600 K": [0.01, 0.1, 1.0, 7.8], "900 K": [0.0078, 0.078, 0.76, 6.4]}}, "fermi_level_below_the_valence_band_top_eV": {"300 K": [-0.1, -0.04, 0.03, 0.17], "600 K": [-0.27, -0.15, -0.03, 0.14], "900 K": [-0.48, -0.3, -0.12, 0.09]}, "conductivity_mass_in_electron_masses": {"300 K": [1.5, 1.5, 1.5, 1.9], "600 K": [1.8, 1.8, 1.8, 2.3], "900 K": [2.4, 2.4, 2.4, 2.9]}, "seebeck_mass_in_electron_masses": {"300 K": [1.8, 1.8, 1.8, 2.2], "600 K": [2.0, 2.0, 2.0, 2.2], "900 K": [2.2, 2.2, 2.2, 2.4]}, "highest_power_factor_over_relaxation_time_1e10_W_per_m_K2_s": {"300 K": 7.0, "600 K": 18, "900 K": 27}, "doping_at_that_power_factor_per_cm3": {"300 K": 3e+20, "600 K": 6e+20, "900 K": 1e+21}, "seebeck_coefficient_at_that_power_factor_microvolt_per_K": {"300 K": 120, "600 K": 147, "900 K": 167}, "gap_of_these_bands_eV": 4.33}, "structure": {"cell": {"a": 5.738, "b": 8.616, "c": 6.351}, "sites": [["Mg", "4a", 0, 0, 0], ["Mo", "4c", 0, 0.3562, 0.25], ["O", "8f", 0, 0.2376, 0.0296], ["O", "8g", 0.2421, 0.9763, 0.25]], "relaxed_in": "r²SCAN", "starting_structure": "a calculated one from the Open Quantum Materials Database"}, "ground_state": {"method": "r²SCAN", "program": "dft", "energy_above_hull_meV_per_atom": 8, "magnetic_order": "none"}, "notes_on_the_results": {"notes": ["The bands have a gap of 4.33 eV, against a gap of 4.33 eV without spin–orbit coupling.", "Within 0.3 eV of their top, the valence bands have maxima at the zone-boundary point k = (0, 1, 0) (one valley) and at the zone-boundary point k = (0.5, 0.5, 0) (2 valleys, 0.30 eV lower). Here k is in the reciprocal axes of the conventional cell. Valleys with a barrier of under 15 meV between them count as one.", "The highest power factor is sought among the dopings of 10¹⁷ to 10²¹ per cm³ that give the coefficient the carriers' own sign, and leave the Fermi level within 0.5 eV of the gap. At 900 K it is still rising at one of those limits.", "The remaining notes are on the crystal's structure and ground state.", "The crystal lies 8 meV per atom above another structure of this formula, a measured one (COD 2300504) in space group C2/m."]}, "run_times": {"this_property": ["r²SCAN+SOC single point with band energies, 3 runs (12 atoms, 60 k-points): from 8 s (bands at 25 k-points) to 18 s (bands at 124 k-points) on 16 vCPUs (AMD EPYC), summing to 37 s.", "BoltzTraP2, band interpolation and Boltzmann transport (12 atoms, 13 bands, 165 irreducible k-points): 7 s on 4 vCPUs (Intel Xeon).", "BoltzTraP2, band interpolation and search for valleys (12 atoms, 13 bands, 165 irreducible k-points): 3 s on 4 vCPUs (Intel Xeon).", "Together these used 11 vCPU-minutes."]}}